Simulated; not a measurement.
{"formula": "PbTiO3", "space_group": "P4mm", "property": "large polarons", "method": {"name": "r²SCAN, by Fröhlich's model and Feynman's solution of it, from the band masses, the Born charges and the vibrations at Γ", "program": "dft", "known_error": "In our tests on six simple semiconductors and halides, the electrons' coupling lay within 20% of the value that follows from measurements in five (listed by Devreese, arXiv:cond-mat/0004497) and was half of it in CuCl (whose measured phonon we took from memory), and holes, edges of d or f bands and compounds of Pb, Bi or Po weren't tested."}, "notes": ["Spin–orbit coupling is left out. Where the edge is made of the p, d or f levels of Pb, it can change a mass severalfold, and the other values change with the mass.", "Masses are in electron masses, at the polar phonons' energy from each band edge, and α is the Fröhlich coupling. The model leaves out short-range forces, which can trap a carrier whatever its α.", "The remaining notes are on the crystal's structure and ground state.", "The gap in r²SCAN is typically 20 to 30% too narrow, by our tests."], "caution": "The crystal's structure or ground state is in some doubt; see the notes after the results.", "structure": {"cell": {"a": 3.842, "c": 4.486}, "sites": [["Pb", "1a", 0, 0, 0], ["Ti", "1b", 0.5, 0.5, 0.4515], ["O", "1b", 0.5, 0.5, 0.8396], ["O", "2c", 0.5, 0, 0.3486]], "relaxed_in": "r²SCAN", "starting_structure": "a measured one from the Crystallography Open Database"}, "values": {"electron_frohlich_coupling": 2.5, "electron_polaron_binding_meV": 166, "electron_polaron_mass_m_e": 2.5, "hole_frohlich_coupling": 1.6, "hole_polaron_binding_meV": 106, "hole_polaron_mass_m_e": 0.76, "mean_longitudinal_polar_phonon_meV": 65}, "ground_state": {"method": "r²SCAN", "program": "dft", "energy_above_hull_meV_per_atom": 0, "magnetic_order": "none"}, "notes_on_the_results": {"notes": ["ε∞ is 5.94 and ε₀ is 40.1, and 1/ε∞ − 1/ε₀, as a mean over directions, is 0.141. The longitudinal polar modes that screen most lie between 39 and 102 meV.", "Electrons, at Z: the conductivity mass is 1.1, and α uses ⟨√m⟩² = 1.5. Summed over the polar modes, α is 2.50, and with a mean phonon of 64 meV the length √(ħ/2mω) is 6.4 Å. The polaron is bound by 166 meV, and its mass is 2.5. With the band's anisotropy, the coupling is taken to add to the polaron's mass as α = 3.59 would in a round band. By direction and band, the masses run from about 0.69 to 16 or more, so one mass stands for them only roughly.", "Holes, at X: the conductivity mass is 0.55, and α uses ⟨√m⟩² = 0.59. Summed over the polar modes, α is 1.60, and with a mean phonon of 65 meV the length √(ħ/2mω) is 10.0 Å. The polaron is bound by 106 meV, and its mass is 0.76. By direction and band, the masses run from about 0.35 to 1.1 or more, so one mass stands for them only roughly.", "The remaining notes are on the crystal's structure and ground state.", "Its cell's c ends 8% longer than in the measured structure from which it began, which is beyond the usual error."]}, "run_times": {"this_property": ["r²SCAN DFPT Γ-point phonons, permittivity and Born charges with their ground state (5 atoms, 150 k-points, 600-point k-mesh for the field's response in a reduced basis): 6.4 min on 4 vCPUs (Intel Xeon).", "r²SCAN single point with band energies, 2 runs (5 atoms, 150 k-points): 15 s (bands at 56 k-points) and 16 s (bands at 49 k-points) on 4 vCPUs (Intel Xeon).", "Together these used 28 vCPU-minutes."]}}